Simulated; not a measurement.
{"material": "amorphous SiO₂/largely crystalline HfO₂ with an oxide layer of 50% La and 50% Sc", "family": "dipole layers between amorphous silica and largely crystalline hafnia", "design": {"dopant": "La", "codopant": "Sc", "share": 50}, "added_cations_1e14_per_cm2": {"La": 3.63, "Sc": 3.63}, "method": "Learned potentials made this structure. NEP89 quenched the two films, and PET-MAD relaxed them, and then, with every mass set to 25 u, melted the middle of the stack at 5000 K, held it at 3200 K for 4.5 ps, cooled it to 1400 K in 9 ps and then to 100 K, and relaxed it. r²SCAN at 500 eV (PAW, Γ point, dipole correction) then relaxed it for up to 12 steps, towards 0.12 eV/Å. Atoms tagged 0 stayed where the potentials put them, and those tagged 2 moved as one body. The undoped stacks' and crystalline oxides' values were calculated beforehand in the DFT code, with the same PAW files. A threshold shift is the vacuum step of a blank, which is the same stack with a layer of HfO₂, less this stack's.", "check_against_measurements": "This method missed its check: for six elements, differences between mean shifts were 0.32 V off, where 0.25 was allowed and predicting no change gives 0.44. That supports a large change's direction, and not its size. The other quantities are unchecked. Measured with Sc alone, in other stacks: −0.05 V for a whole film of its oxide, with fixed charge taken out (Adachi et al., ECS Transactions 11(4), 157, 2007).", "limits": "There is no silicon channel, gate metal or fixed charge, and the layer was put at the interface by hand. The potentials have no explicit long-range electrostatics. PET-MAD's energies favour large dipoles more than r²SCAN's do, so it probably exaggerates differences between layers. The slab's free faces can set its gap. The melt's height is fixed by an assumed volume for each oxide, which the added thickness mostly repeats.", "note": "This is one small glass. Its step scatters from glass to glass by 0.6 to 1.2 V, depending on the layer, so only the mean of many is a prediction. A state's shares are as the DFT code divides it among the atoms, and another division would give other shares.", "zero_of_the_shifts": "The blank only adds HfO₂ to HfO₂, which should shift nothing, yet its vacuum step lies 0.26 ± 0.05 V from that of the stack with no layer, for an unknown cause. So the zero of these shifts is unsure by about that much, and those from the blank were mostly more negative than the measured ones.", "threshold_shift_of_all_cells_V": {"mean": -0.437, "standard_error": 0.065, "cells": 128, "mean_from_the_stack_with_no_layer": -0.172}, "r2SCAN": {"vacuum_step_hafnia_less_silica_eV": -0.874, "slab_gap_eV": 3.756, "highest_filled_state_shares": {"O": 0.95, "Si": 0.0, "Hf": 0.05, "Sc": 0.0, "La": 0.0}, "lowest_empty_state_shares": {"O": 0.39, "Si": 0.0, "Hf": 0.57, "Sc": 0.03, "La": 0.01}, "threshold_shift_V": -0.987, "largest_force_left_eV_per_angstrom": 0.177, "dopants": {"La": {"effective_coordination_number": 5.62, "oxygen_bond_angstrom": 2.43, "share_of_its_oxygens_on_Si": 0.55, "share_of_its_oxygens_on_Hf": 0.35}, "Sc": {"effective_coordination_number": 5.29, "oxygen_bond_angstrom": 2.106, "share_of_its_oxygens_on_Si": 0.24, "share_of_its_oxygens_on_Hf": 0.59}}, "Si_O_Si_bridges": 43, "oxygens_on_one_Si": 10, "O_O_bonds": 0}, "structure_from_the_learned_potentials": {"cell_angstrom": [10.5, 10.5, 29.0], "elements": "O O O O Si O Si O O O O O Si O O Si Si Si O Si Si O O O Si O Si O O Si O O O Si O O O O O Si Si O O Si O O O O O Si Si O O O O O O Si Si O Si O O O Si Si O O Si O O Si O Hf Hf O O O O O O O O O O O O Hf O O Hf Hf O O O Hf Hf O O Hf O Hf Hf O Hf Hf Hf Hf O O Hf O Hf O O O O O O O O O O Hf O O O O Hf Hf Hf Hf O O O O Hf O Hf O O Hf O O O Sc Sc O La Sc O La La O O O O O O O O Sc La O", "tags": "01001111001000010100011011110001001000001110110010001011111100011010110121211222221112211222122211121112112111222212111121112122211212222221211111111111111111111111", "positions_angstrom": [[7.958, 3.794, 7.614], [6.257, 9.052, 10.066], [5.118, 6.359, 5.314], [9.864, 5.05, 6.063], [2.93, 9.653, 9.559], [0.834, 2.808, 9.745], [3.282, 4.467, 10.96], [7.051, 10.08, 15.015], [9.252, 0.925, 7.765], [0.346, 1.408, 5.632], [2.108, 4.139, 11.973], [6.62, 9.999, 7.628], [1.799, 3.466, 8.576], [5.679, 4.941, 7.403], [5.818, 0.955, 5.455], [0.265, 8.034, 12.009], [1.825, 1.175, 6.31], [6.519, 0.021, 10.829], [1.164, 7.209, 6.521], [4.845, 2.131, 6.006], [5.746, 4.946, 5.77], [6.394, 3.601, 9.692], [5.486, 1.292, 10.624], [1.703, 10.051, 6.315], [0.914, 1.339, 10.425], [6.553, 10.229, 12.376], [8.095, 6.75, 11.999], [6.907, 2.816, 12.283], [5.318, 7.782, 7.643], [0.31, 5.913, 7.095], [3.46, 8.271, 5.969], [3.638, 6.07, 11.07], [8.858, 8.914, 8.794], [5.643, 9.071, 8.577], [3.148, 8.671, 10.827], [2.117, 8.838, 8.394], [7.311, 4.863, 5.305], [4.976, 3.59, 5.254], [1.847, 2.175, 7.598], [2.095, 8.552, 6.796], [9.404, 7.512, 9.396], [9.185, 0.888, 13.665], [7.862, 0.556, 10.071], [9.296, 1.217, 6.136], [7.932, 5.257, 12.564], [3.111, 3.966, 9.406], [4.357, 10.012, 8.895], [9.771, 6.56, 8.12], [8.304, 6.808, 10.365], [6.4, 3.652, 8.087], [5.002, 7.804, 6.043], [8.697, 2.614, 5.56], [0.158, 7.874, 10.389], [8.28, 0.032, 5.586], [10.353, 0.256, 9.932], [8.482, 4.635, 15.715], [4.621, 3.718, 11.588], [9.009, 0.016, 9.08], [8.361, 0.504, 15.083], [0.353, 9.548, 12.572], [6.719, 10.214, 5.99], [3.318, 1.574, 5.732], [5.481, 2.404, 7.516], [1.308, 0.868, 14.389], [0.262, 0.5, 13.252], [8.514, 4.124, 6.117], [2.315, 0.553, 10.127], [6.064, 8.851, 5.366], [5.913, 2.808, 11.042], [6.75, 7.426, 12.551], [1.253, 4.799, 7.827], [3.136, 7.422, 11.848], [6.358, 2.361, 21.923], [7.435, 9.84, 19.559], [7.823, 2.358, 23.315], [2.262, 8.292, 19.264], [2.679, 2.433, 18.989], [1.105, 5.861, 21.926], [1.106, 9.365, 21.922], [1.108, 2.364, 21.932], [9.081, 9.374, 21.725], [3.869, 7.615, 23.682], [5.314, 0.371, 20.049], [1.786, 4.838, 16.839], [5.968, 5.406, 17.364], [6.676, 4.106, 23.745], [3.832, 9.375, 21.726], [10.095, 8.665, 16.745], [1.447, 7.785, 16.256], [3.868, 4.113, 23.692], [5.245, 7.609, 22.216], [7.828, 5.858, 23.314], [5.621, 3.701, 15.278], [1.431, 7.614, 23.735], [9.084, 2.362, 21.733], [5.239, 0.611, 22.215], [7.035, 3.73, 16.752], [7.799, 1.924, 15.704], [3.965, 7.86, 17.345], [10.49, 0.614, 22.217], [5.127, 7.678, 20.069], [2.063, 6.646, 17.816], [4.151, 9.09, 18.923], [6.681, 7.609, 23.741], [10.316, 4.311, 16.742], [4.552, 2.187, 19.458], [7.828, 9.362, 23.311], [5.424, 5.805, 19.336], [7.888, 1.171, 19.263], [3.742, 0.323, 17.882], [2.578, 5.861, 23.311], [6.355, 9.36, 21.926], [2.576, 2.362, 23.32], [9.115, 4.113, 23.689], [0.214, 3.647, 14.883], [1.424, 0.611, 23.744], [0.154, 2.493, 17.7], [3.63, 5.498, 18.459], [5.361, 3.976, 20.112], [10.45, 6.174, 17.951], [9.115, 0.61, 23.69], [9.557, 10.283, 15.862], [10.218, 4.161, 20.142], [9.214, 5.892, 19.559], [6.672, 0.611, 23.741], [5.519, 2.612, 17.768], [3.866, 0.614, 23.688], [1.427, 4.115, 23.746], [10.493, 7.614, 22.213], [9.477, 2.406, 19.446], [0.523, 9.366, 19.605], [10.492, 4.11, 22.221], [7.406, 6.574, 19.123], [9.082, 5.864, 21.729], [9.12, 7.615, 23.682], [3.835, 5.859, 21.729], [2.577, 9.366, 23.31], [3.833, 2.366, 21.734], [5.24, 4.107, 22.22], [0.078, 0.754, 20.118], [6.356, 5.857, 21.93], [1.969, 1.43, 17.476], [10.325, 7.518, 20.164], [6.28, 9.24, 18.084], [3.105, 2.396, 16.088], [5.925, 8.93, 13.679], [3.931, 4.402, 16.6], [8.557, 3.962, 18.266], [2.114, 3.027, 13.942], [6.739, 7.454, 16.904], [4.104, 7.628, 13.122], [5.534, 5.528, 13.589], [8.665, 3.412, 13.595], [0.629, 1.599, 12.04], [8.552, 7.608, 16.325], [4.309, 9.678, 14.849], [3.661, 5.644, 15.105], [0.995, 10.123, 17.806], [9.17, 9.18, 18.624], [9.446, 7.397, 12.669], [5.767, 7.381, 15.184], [3.648, 7.813, 15.287], [5.18, 0.911, 15.957], [1.624, 7.273, 12.444]]}, "structure_after_r2SCAN": {"cell_angstrom": [10.5, 10.5, 29.0], "elements": "O O O O Si O Si O O O O O Si O O Si Si Si O Si Si O O O Si O Si O O Si O O O Si O O O O O Si Si O O Si O O O O O Si Si O O O O O O Si Si O Si O O O Si Si O O Si O O Si O Hf Hf O O O O O O O O O O O O Hf O O Hf Hf O O O Hf Hf O O Hf O Hf Hf O Hf Hf Hf Hf O O Hf O Hf O O O O O O O O O O Hf O O O O Hf Hf Hf Hf O O O O Hf O Hf O O Hf O O O Sc Sc O La Sc O La La O O O O O O O O Sc La O", "tags": "01001111001000010100011011110001001000001110110010001011111100011010110121211222221112211222122211121112112111222212111121112122211212222221211111111111111111111111", "positions_angstrom": [[7.958, 3.794, 7.614], [6.27, 9.004, 10.052], [5.118, 6.359, 5.314], [9.864, 5.05, 6.063], [2.959, 9.59, 9.572], [0.854, 2.772, 9.769], [3.332, 4.4, 10.836], [7.394, 9.448, 14.755], [9.252, 0.925, 7.765], [0.346, 1.408, 5.632], [2.146, 4.079, 11.825], [6.62, 9.999, 7.628], [1.799, 3.466, 8.576], [5.679, 4.941, 7.403], [5.818, 0.955, 5.455], [0.474, 7.974, 11.922], [1.825, 1.175, 6.31], [6.529, -0.057, 10.854], [1.164, 7.209, 6.521], [4.845, 2.131, 6.006], [5.746, 4.946, 5.77], [6.41, 3.569, 9.68], [5.509, 1.234, 10.686], [1.703, 10.051, 6.315], [0.978, 1.293, 10.447], [6.54, 10.067, 12.381], [8.409, 6.578, 11.928], [6.986, 2.887, 12.214], [5.318, 7.782, 7.643], [0.31, 5.913, 7.095], [3.46, 8.271, 5.969], [3.63, 5.986, 10.688], [8.858, 8.914, 8.794], [5.643, 9.071, 8.577], [3.252, 8.591, 10.81], [2.117, 8.838, 8.394], [7.311, 4.863, 5.305], [4.976, 3.59, 5.254], [1.847, 2.175, 7.598], [2.095, 8.552, 6.796], [9.491, 7.538, 9.371], [9.451, 0.573, 13.611], [7.859, 0.528, 10.094], [9.296, 1.217, 6.136], [8.62, 5.081, 12.416], [3.19, 3.823, 9.31], [4.357, 10.012, 8.895], [9.771, 6.56, 8.12], [8.469, 6.738, 10.312], [6.4, 3.652, 8.087], [5.002, 7.804, 6.043], [8.697, 2.614, 5.56], [0.282, 7.912, 10.303], [8.28, 0.032, 5.586], [10.341, 0.279, 9.975], [8.798, 3.882, 15.322], [4.642, 3.647, 11.556], [9.017, 0.017, 9.09], [8.682, -0.117, 14.947], [0.798, 9.434, 12.522], [6.719, 10.214, 5.99], [3.318, 1.574, 5.732], [5.481, 2.404, 7.516], [1.578, 0.667, 14.487], [0.573, 0.309, 13.312], [8.514, 4.124, 6.117], [2.347, 0.488, 10.138], [6.064, 8.851, 5.366], [5.954, 2.758, 11.011], [6.946, 6.979, 12.405], [1.253, 4.799, 7.827], [3.262, 7.217, 11.684], [6.825, 1.684, 21.517], [7.804, 9.18, 19.187], [8.29, 1.682, 22.909], [2.648, 7.666, 18.934], [2.958, 1.824, 18.481], [1.572, 5.184, 21.52], [1.572, 8.689, 21.516], [1.575, 1.687, 21.526], [9.548, 8.697, 21.319], [4.336, 6.938, 23.275], [5.732, -0.289, 19.663], [2.178, 4.163, 16.556], [6.354, 4.768, 17.05], [7.142, 3.43, 23.339], [4.299, 8.698, 21.32], [10.438, 7.869, 16.361], [1.863, 7.073, 15.904], [4.334, 3.436, 23.286], [5.712, 6.932, 21.81], [8.294, 5.181, 22.908], [6.023, 3.005, 15.046], [1.897, 6.937, 23.328], [9.55, 1.685, 21.327], [5.706, -0.066, 21.809], [7.444, 3.027, 16.488], [8.104, 1.128, 15.837], [4.305, 7.171, 17.071], [10.956, -0.063, 21.811], [5.566, 7.031, 19.694], [2.482, 5.975, 17.53], [4.533, 8.457, 18.619], [7.147, 6.932, 23.335], [10.692, 3.731, 16.396], [4.772, 1.502, 19.102], [8.295, 8.686, 22.905], [5.831, 5.13, 19.019], [8.348, 0.486, 18.926], [4.066, -0.286, 17.626], [3.044, 5.184, 22.905], [6.822, 8.684, 21.52], [3.043, 1.686, 22.914], [9.582, 3.436, 23.282], [0.606, 3.387, 14.486], [1.89, -0.066, 23.338], [0.505, 1.848, 17.241], [4.022, 4.835, 18.183], [5.735, 3.288, 19.741], [10.799, 5.584, 17.519], [9.581, -0.066, 23.284], [9.928, 9.503, 15.46], [10.691, 3.495, 19.734], [9.626, 5.226, 19.184], [7.139, -0.066, 23.334], [5.785, 2.049, 17.48], [4.332, -0.063, 23.282], [1.894, 3.438, 23.34], [10.959, 6.937, 21.807], [9.93, 1.741, 19.043], [0.89, 8.717, 19.166], [10.958, 3.434, 21.814], [7.823, 5.926, 18.788], [9.549, 5.187, 21.323], [9.586, 6.938, 23.276], [4.302, 5.182, 21.323], [3.043, 8.689, 22.904], [4.299, 1.689, 21.328], [5.706, 3.431, 21.814], [0.539, 0.105, 19.712], [6.823, 5.18, 21.523], [2.278, 0.758, 16.932], [10.78, 6.829, 19.762], [6.639, 8.612, 17.711], [3.576, 1.808, 15.747], [6.106, 8.451, 13.48], [4.383, 3.67, 16.411], [8.971, 3.373, 17.947], [2.632, 2.946, 13.766], [7.085, 6.824, 16.62], [4.293, 7.191, 12.911], [6.032, 4.937, 13.517], [9.236, 3.095, 13.08], [0.808, 1.493, 12.099], [8.868, 6.875, 15.908], [4.542, 9.093, 14.712], [4.034, 4.853, 14.77], [1.347, 9.43, 17.364], [9.527, 8.463, 18.224], [9.59, 7.502, 12.589], [6.026, 6.829, 14.952], [3.904, 7.233, 15.039], [5.561, 0.35, 15.704], [1.749, 7.055, 12.287]]}, "run_times": ["melt and quench of 2 cells with the learned potential PET-MAD, 64 runs (164 atoms): 2,180 to 5,998 s each on 4 vCPUs (AMD EPYC, Intel Xeon).", "r²SCAN relaxation, 128 runs (164 atoms): 141 to 934 s each on 16 vCPUs (AMD EPYC, Intel Xeon).", "HSE06 single point, 4 runs (164 atoms): 595 to 769 s each on 16 vCPUs (AMD EPYC, Intel Xeon)."]}